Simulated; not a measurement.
{"formula": "Fr3PuF7", "space_group": "Cm", "property": "relaxed structure and formation energy", "method": {"name": "r²SCAN", "program": "dft", "known_error": "On compounds of Pa to Cm in our tests, with or without rVV10, it missed over 50 measured formation enthalpies by 0.07 to 0.08 eV per atom and 147 volumes by 2.2% on average."}, "notes": ["DFT took every step of the relaxation. No distortion of lower symmetry was looked for, except any that an order of spins or orbitals brings, so the crystal may be unstable against one.", "The values with spin–orbit coupling rest on a further run, with no atom moved and the spins started along c. All the others leave it out. With Pa to Cm we haven't tested the coupling's effect on the formation energy against measurement, and it can differ much between functionals and between programs.", "The hull is built from a list of measured and predicted phases of these elements, in the same method. Most of those were relaxed by a learned potential and then loosely by DFT, which in a few left the potential's cell as it was.", "The density takes Pu's mass number as 244.", "A label such as Fr1 counts that element's sites, in the structure's order.", "Our list of phases has no other structure of this formula, so none was compared.", "Nearly all the compounds of Fr from which the hull is built are copies of like elements' compounds, so a missing competing phase is likelier than usual.", "A partly filled 5f shell has several states in r²SCAN, and a calculation can end in one that is up to 0.1 eV per atom above the lowest, with another gap and another ranking of the magnetic orders.", "The moments on plutonium are the spins alone, without the orbital moment, which opposes the spin and is usually as large or larger. The real moments on plutonium, and their order, may be quite different, or they may vanish.", "Francium and plutonium have no stable isotopes, so this crystal is radioactive.", "With spin–orbit coupling a gap in r²SCAN is usually too narrow, so it needn't be nearer the real one than the gap without.", "r²SCAN can choose the wrong magnetic order, or give one to a crystal that really has none."], "caution": "Some of these results are doubtful; see the notes after them.", "structure": {"cell": {"a": 10.289, "b": 9.254, "c": 7.644, "beta": 131.64}, "sites": [["Fr", "2a", 0, 0, 0], ["Fr", "4b", 0.016, 0.2674, 0.5593], ["Pu", "2a", 0.5508, 0, 0.1013], ["F", "2a", 0.3643, 0, 0.1581], ["F", "2a", 0.6996, 0, 0.9851], ["F", "2a", 0.8305, 0, 0.4536], ["F", "4b", 0.1175, 0.283, 0.268], ["F", "4b", 0.386, 0.1564, 0.815]], "relaxed_in": "r²SCAN", "before_relaxation": {"source": "a guess, made by putting other elements into another crystal's structure, with its cell estimated from like compounds, by learned potentials and a fit to DFT's volumes", "space_group": "Cm", "cell": {"a": 10.015, "b": 9.257, "c": 7.615, "beta": 128.99}, "sites": [["Fr", "2a", 0, 0, 0], ["Fr", "4b", 0.013, 0.2663, 0.5696], ["Pu", "2a", 0.5499, 0, 0.1137], ["F", "2a", 0.3809, 0, 0.21], ["F", "2a", 0.6957, 0, 0.9839], ["F", "2a", 0.8183, 0, 0.4693], ["F", "4b", 0.1154, 0.2736, 0.2654], ["F", "4b", 0.3756, 0.1534, 0.8261]]}}, "values": {"formation_energy_eV_per_atom": -3.382, "energy_above_hull_meV_per_atom": 0, "band_gap_eV": 1.75, "gap_is_direct": true, "least_direct_gap_eV": 1.75, "density_g_per_cm3": 6.39, "volume_Å3_per_atom": 24.72, "magnetic_order": "ferromagnetic", "kind_of_order_is_decided_in_this_method": false, "net_moment_μB_per_formula_unit": 4.0, "formation_energy_with_spin_orbit_eV_per_atom": -3.395, "band_gap_with_spin_orbit_eV": 1.51, "dimensions_of_bonding": 3, "is_polar": true, "nearest_neighbours_Å": {"Pu–F": 2.2, "Fr–F": 2.89}, "neighbours": {"Fr1": "7 F at 3.02 to 3.36 Å", "Fr2": "7 F at 2.89 to 3.26 Å", "Pu": "7 F at 2.20 to 2.29 Å", "F1, F2, F4 and F5": "1 Pu at 2.20 to 2.23 Å and 3 Fr at 3.02 to 3.36 Å", "F3": "1 Pu at 2.29 Å and 3 Fr (2 at 2.89 and 1 at 3.29 Å)"}, "lowest_mixture_of_other_formulas": null, "energy_above_that_mixture_meV_per_atom": null}, "notes_on_the_results": {"notes": ["The lowest orders that were compared lie within 1 meV per magnetic atom of each other, so in this method the crystal would order only below about 10 K, if at all, unless other pairs of spins couple more strongly.", "The formation energy is relative to bcc Fr (a calculated form, as the solid has never been made), distorted δ-Pu (not its usual form, antiferromagnetic in r²SCAN, unlike the real metal) and F₂ molecules.", "The magnetic order is undecided, since the lowest states are too close to rank with confidence.", "The band gap is direct, at the zone-boundary point k = (0, 1, 0). Both edges of the gap belong to the majority spin. The conduction bands are as low at a point near k = (0.53, 0, 0.03), to within 0.01 eV. r²SCAN puts the filled 5f levels of plutonium too high and the empty ones too low, so the real gap may be much wider than r²SCAN's, as it was by 1.5 to 2 eV in our tests of three dioxides. Here k is in the reciprocal axes of the conventional cell.", "A run with spin–orbit coupling can settle in several states, so it was started both afresh and from the saved density of a run without the coupling. The start from the density gives the values with the coupling, since it ended 24 meV per Pu atom below the fresh start, which had a gap of 1.69 eV. These starts can't rule out a still lower state. Each run that read the density was on the DFT code, and its time includes a repeat of the run that saved it."]}, "run_times": {"relaxation_and_ground_state": ["r²SCAN single point, 7 runs (spin-polarised): from 50 s (11 atoms, 48 k-points, light settings) to 2.0 min (11 atoms, 36 k-points) on 4 vCPUs (Intel Xeon), summing to 10 min.", "r²SCAN single point, 4 runs (spin-polarised): from 42 s (22 atoms, 24 k-points, light settings) to 90 s (11 atoms, 144 k-points) on 16 vCPUs (Intel Xeon), summing to 4.4 min.", "r²SCAN relaxation (11 atoms, 36 k-points, spin-polarised, 7 steps): 2.5 min on 16 vCPUs (Intel Xeon).", "r²SCAN single point with band energies, 2 runs (11 atoms, 144 k-points, spin-polarised): 71 s (bands at 76 k-points) and 73 s (bands at 15 k-points) on 16 vCPUs (Intel Xeon).", "r²SCAN single point with band energies (11 atoms, 3×3×3 k-mesh, bands at 17 k-points, spin-polarised): 68 s on 4 vCPUs (Intel Xeon).", "r²SCAN+SOC single point with band energies (11 atoms, 3×3×3 k-mesh, bands at 17 k-points): 2.2 min on 16 vCPUs (Intel Xeon).", "r²SCAN+SOC single point with band energies, 2 runs (11 atoms, 3×3×3 k-mesh): 4.7 min (bands at 17 k-points) and 42 min (with a search for the band edges over many further k-points) on 4 vCPUs (Intel Xeon).", "Together these used 6.9 vCPU-hours."]}}